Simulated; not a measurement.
{"formula": "Ca2Fe2CP2", "space_group": "C2/m", "property": "altermagnetism and spin splitting", "method": {"name": "r²SCAN", "program": "dft", "known_error": "Its classing of a given order agreed with a second analysis for all 137 antiferromagnets in our tests, so it is as sure as the calculated order and structure."}, "notes": ["In the calculated order, spins are opposed in half of the Fe–Fe pairs at 2.79 Å and in all at 3.55 Å. The real crystal's pattern can be another.", "The remaining notes are on the crystal's structure and ground state.", "r²SCAN puts the magnetic metals Cr, Fe and Co too low in energy beside many of their compounds, so one that has been made can seem unstable, most of all where that element is among its competing phases.", "r²SCAN can give a metal moments that are too large, or that the real one lacks, and can choose the wrong order."], "caution": "The crystal's structure or ground state is in some doubt; see the notes after the results.", "structure": {"cell": {"a": 10.726, "b": 3.792, "c": 6.737, "beta": 124.77}, "sites": [["Ca", "4i", 0.4411, 0, 0.6937], ["Fe", "4i", 0.1868, 0, 0.0703], ["C", "2a", 0, 0, 0], ["P", "4i", 0.1884, 0, 0.7387]], "relaxed_in": "r²SCAN", "starting_structure": "a calculated one from the Alexandria database"}, "values": {"is_altermagnet": false, "largest_spin_moment_within_a_sphere_μB": 1.56}, "ground_state": {"method": "r²SCAN", "program": "dft", "energy_above_hull_meV_per_atom": 83, "magnetic_order": "antiferromagnetic"}, "notes_on_the_results": {"notes": ["It isn't an altermagnet, since a translation takes one spin's atoms to the other's, which makes the two spins' bands the same at every k-point. None of the orders that were searched is one.", "The remaining notes are on the crystal's structure and ground state.", "In its magnetic order, a distortion shifts atoms by up to 0.01 Å, which is averaged out in the structure that is given."]}}